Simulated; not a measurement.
{"formula": "Sr2Fe2OS2F2", "space_group": "I4/mmm", "property": "magnetic ordering temperature, exchange couplings and magnons", "method": {"name": "r²SCAN fit to collinear orders' energies, with a classical Monte Carlo", "program": "The DFT code and UppASD 6.0.2", "known_error": "On insulators in our tests, it came within a quarter of the measured ordering temperature for 8 of 17, and was mostly too high."}, "notes": ["Those differ slightly, which adds to the error of any difference between the runs, and can by itself fail a check.", "The couplings are from the energies of collinear orders, with the relaxed crystal held. 13 runs were made, in cells of up to 36 atoms. The k-meshes have 45 to 147 points.", "The Curie–Weiss temperature is much rougher than an ordering temperature, and can have the wrong sign where couplings compete.", "A coupling's neighbours are the number of such pairs that an atom of its first site has, on average.", "With the same couplings, quantum spins S would have mean-field and Curie–Weiss temperatures (S + 1)/S times as large as these classical ones.", "For Cr, Mn, Fe and Ni, r²SCAN's couplings are about 1.2 to 2.2 times too strong (judging by Alaei et al., arXiv:2504.15764). Classical spins order too low, which partly hides that in the temperature.", "The remaining notes are on the crystal's structure and ground state.", "r²SCAN can choose the wrong magnetic order, or give one to a crystal that really has none."], "caution": "Some of these results are doubtful; see the notes after them.", "values": {"neel_temperature_K": 123, "mean_field_temperature_K": 314, "curie_weiss_temperature_K": -122, "model_keeps_the_order": true, "magnon_bandwidth_meV": 55, "fastest_magnon_speed_km_per_s": 16, "mean_spins_with_what_they_induce_μB": {"Fe": 4.0}, "chief_couplings": [{"pair": "Fe–Fe", "distance_Å": 2.84, "neighbours": 4, "spins": "half opposed", "J_meV": -1.5}, {"pair": "Fe–Fe", "distance_Å": 4.01, "neighbours": 2, "spins": "opposed", "J_meV": -26.7}, {"pair": "Fe–Fe", "distance_Å": 4.01, "neighbours": 2, "spins": "parallel", "J_meV": 13.9}]}, "structure": {"cell": {"a": 4.013, "c": 18.081}, "sites": [["Sr", "4e", 0, 0, 0.1708], ["Fe", "4c", 0, 0.5, 0], ["O", "2a", 0, 0, 0], ["S", "4e", 0, 0, 0.4071], ["F", "4d", 0, 0.5, 0.25]], "relaxed_in": "r²SCAN", "starting_structure": "a measured one from the Crystallography Open Database"}, "measured": ["The measured magnetic order is antiferromagnetic, two-k, with (1/2, 0, 1/2) and (0, 1/2, 1/2), at 12 to 20 K, by neutron diffraction, on a powder (Zhao et al., arXiv:1301.5056, 2013).", "The measured Néel temperature is 106 K, by magnetisation measurement, on a polycrystal (Zhao et al., arXiv:1301.5056, 2013).", "A real order can be non-collinear, or repeat over a longer distance than any of the few arrangements that are calculated."], "ground_state": {"method": "r²SCAN", "program": "dft", "energy_above_hull_meV_per_atom": 23, "magnetic_order": "antiferromagnetic"}, "notes_on_the_results": {"notes": ["They are fitted to E = −Σ J e·e over pairs of unit vectors, so a positive J favours parallel spins. There are 5 couplings, out to 9.0 Å, which take in those of longer bonds. Of the couplings, 2 are too small to tell from none, and taken as none. The fit has no separate term for one bond within that reach. The fit misses the energies by 1.7 meV per spin, where those energies span 67 meV per spin. So large a misfit could hide weak couplings that matter, so the results are rough.", "All of one atom's couplings add up to: Fe +81.3 meV. In such a sum each counts as positive where it favours this order. In the model, parallel spins lie 56 meV per spin above this order, with the structure held.", "In the model this order is stable against every small turn, so no spiral, canting or other order lies lower.", "In one direction its order has next to no stiffness, since its layers or chains are hardly coupled or since couplings cancel, and a lone layer or chain of such spins never quite orders. So the Monte Carlo's figure is only an estimate: the temperature at which the order spreads across the finite sample that was simulated, or across one of its layers. Whether and where the real crystal orders would depend on its anisotropy and on quantum fluctuations, which are left out.", "The magnons are from linear spin-wave theory without anisotropy. The lowest branch's long waves travel at up to 12 km/s. Another branch, with little or no gap, reaches 16 km/s, by the same theory in our own scripts. The second is taken as the magnons' speed.", "The remaining notes are on the crystal's structure and ground state.", "Without a U, the gap in r²SCAN of a compound with moments on an open d shell can be several times too narrow."]}, "run_times": {"this_property": ["r²SCAN single point, 3 runs (spin-polarised): from 11 s (36 atoms, 45 k-points) to 14 s (18 atoms, 80 k-points) on 16 vCPUs (AMD EPYC), summing to 36 s.", "r²SCAN single point, 7 runs (spin-polarised): from 14 s (9 atoms, 147 k-points) to 43 s (18 atoms, 75 k-points) on 4 vCPUs, summing to 2.9 min.", "r²SCAN single point, 2 runs (spin-polarised): 24 s (18 atoms, 80 k-points) and 48 s (36 atoms, 45 k-points) on 16 vCPUs (AMD EPYC).", "r²SCAN single point (9 atoms, 147 k-points, spin-polarised): 15 s on 4 vCPUs (AMD EPYC).", "UppASD, classical Heisenberg Monte Carlo temperature scan with the model's ground state and spin waves (8 spins and 32 couplings per cell, supercells of some thousands of spins): 59 s on 16 vCPUs (AMD EPYC).", "Together these used 57 vCPU-minutes."]}}